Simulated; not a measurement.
{"formula": "C11H13N3O8", "space_group": "P-1", "property": "effective masses", "method": {"name": "r²SCAN+rVV10 without spin–orbit coupling or phonons, as the bare bands' conductivity masses, averaged over each edge's carriers at 300 K", "program": "The DFT code and BoltzTraP2 26.3.1"}, "notes": ["A carrier's mass is the harmonic mean over directions.", "The distance to the next band is the least at one k-point, among the states within 0.1 eV of the edge.", "A density-of-states mass gives the effective density of states at 300 K, and can lie under the conductivity mass where a band isn't parabolic.", "Values are capped at 50 mₑ. A heavier mass is only rough, and the interpolation's noise can make it far too light.", "Coordinates of k are in the reciprocal axes of the conventional cell.", "The remaining notes are on the crystal's structure and ground state.", "In a crystal of molecules, the gap in r²SCAN+rVV10 was typically 35 to 45% narrower than by G₀W₀ in our tests."], "values": {"electron_mass_mₑ": 13, "electron_masses_by_direction_mₑ": {"at 25° from a": 7.3, "at 6° from [111]": 11, "at 3° from [01−1]": "over 50"}, "electron_density_of_states_mass_mₑ": 7.1, "effective_density_of_conduction_states_at_300_K_per_cm3": 4.8e+20, "conduction_bottom_at": "zone-boundary point k = (0.5, 0, 0)", "distance_to_the_next_conduction_band_eV": 0.12, "hole_mass_mₑ": 4.1, "hole_masses_by_direction_mₑ": {"along a": 1.5, "at 4° from c": 22, "at 4° from the normal to the ac plane": "over 50"}, "hole_density_of_states_mass_mₑ": 5.7, "effective_density_of_valence_states_at_300_K_per_cm3": 3.4e+20, "valence_top_at": "Γ", "distance_to_the_next_valence_band_eV": 0.03}, "structure": {"cell": {"a": 5.298, "b": 11.727, "c": 11.517, "alpha": 118.21, "beta": 90.69, "gamma": 95.11}, "sites": [["C", "2i", -0.0023, 0.3476, 0.2473], ["C", "2i", 0.0049, 0.2022, 0.1986], ["C", "2i", 0.0822, 0.6273, 0.8665], ["C", "2i", 0.2246, 0.8838, 0.8834], ["C", "2i", 0.2664, 0.4131, 0.3023], ["C", "2i", 0.2862, 0.5583, 0.3754], ["C", "2i", 0.3282, 0.2786, 0.7559], ["C", "2i", 0.319, 0.8682, 0.2374], ["C", "2i", 0.3994, 0.9331, 0.6049], ["C", "2i", 0.4533, 0.0773, 0.6872], ["C", "2i", 0.4426, 0.6658, 0.1691], ["H", "2i", 0.039, 0.6878, 0.0479], ["H", "2i", 0.0352, 0.1863, 0.2836], ["H", "2i", 0.0361, 0.952, 0.5657], ["H", "2i", 0.1226, 0.7916, 0.4865], ["H", "2i", 0.1679, 0.1691, 0.1385], ["H", "2i", 0.2093, 0.5226, 0.6339], ["H", "2i", 0.1881, 0.3395, 0.7537], ["H", "2i", 0.1784, 0.928, 0.2329], ["H", "2i", 0.3355, 0.3798, 0.3696], ["H", "2i", 0.3881, 0.0569, 0.9565], ["H", "2i", 0.3999, 0.3851, 0.224], ["H", "2i", 0.4013, 0.5612, 0.1105], ["H", "2i", 0.4811, 0.2909, 0.5076], ["O", "2i", 0.0614, 0.3191, 0.0315], ["O", "2i", 0.114, 0.6218, 0.3765], ["O", "2i", 0.1782, 0.6103, 0.6542], ["O", "2i", 0.2384, 1.0016, 0.8947], ["O", "2i", 0.2544, 0.5643, 0.8627], ["O", "2i", 0.3801, 0.8505, 0.9382], ["O", "2i", 0.4292, 0.138, 0.4091], ["O", "2i", 0.488, 0.3889, 0.5635], ["N", "2i", 0.1665, 0.8892, 0.5489], ["N", "2i", 0.276, 0.1504, 0.6848], ["N", "2i", 0.2684, 0.7395, 0.1659]], "relaxed_in": "r²SCAN+rVV10", "starting_structure": "a measured one from the Crystallography Open Database"}, "ground_state": {"method": "r²SCAN+rVV10", "program": "dft", "energy_above_hull_meV_per_atom": 190, "magnetic_order": "none"}, "notes_on_the_results": {"notes": ["Electrons, whose edge lies at the zone-boundary point k = (0.5, 0, 0): 7.35 mₑ at 25° from a, 10.9 at 6° from [111] and 130 at 3° from [01−1], with a harmonic mean of 12.8. Their density-of-states mass, with all bands and valleys, is 7.12 mₑ. At the edge's own wavevector, the next band lies 0.22 eV higher. Among the states within 0.1 eV of the edge, that vertical distance falls to about 0.12 eV.", "Holes, whose edge lies at Γ: 1.49 mₑ along a, 21.7 at 4° from c and 220 at 4° from the normal to the ac plane, with a harmonic mean of 4.15. Their density-of-states mass, with all bands and valleys, is 5.74 mₑ. At the edge's own wavevector, the next band lies 0.08 eV lower. Among the states within 0.1 eV of the edge, that vertical distance falls to about 0.03 eV.", "The remaining notes are on the crystal's structure and ground state.", "Its volume ends 7% smaller than in the measured structure from which it began. The calculation leaves out thermal and zero-point expansion."], "on_the_method": {"known_error": "We have no test on crystals of molecules or on bands as narrow as its electrons' and holes', whose masses depend strongly on the functional, and whose real carriers often hop as small polarons."}}, "run_times": {"this_property": ["r²SCAN+rVV10 single point with band energies, 5 runs (70 atoms, 16 k-points): from 6 s (bands at 1 k-point) to 59 s (bands at 207 k-points) on 16 vCPUs, summing to 2.7 min.", "BoltzTraP2, band interpolation and Boltzmann transport (70 atoms, 6 bands, 217 irreducible k-points): 2 s on 4 vCPUs (AMD EPYC).", "Together these used 43 vCPU-minutes."]}}